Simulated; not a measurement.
{"formula": "LaVO2(IO3)4·H2O", "space_group": "P2_1", "property": "band gap", "method": {"name": "HSE06, without phonons or spin–orbit coupling, but for the values that name the coupling", "program": "dft"}, "notes": ["The change that spin–orbit coupling makes to the gap is from HSE06 made self-consistent with it.", "Coordinates of k are in the reciprocal axes of the conventional cell.", "The remaining notes are on the crystal's structure and ground state.", "A real form can lie above another if it is made at high pressure or temperature. DFT can also misrank two forms, as r²SCAN puts rutile above anatase, and hcp Co above bcc."], "caution": "The crystal's structure or ground state is in some doubt; see the notes after the results.", "values": {"band_gap_eV": 4.3, "gap_type": "indirect", "valence_top_at": "zone-boundary point k = (0.5, 0, −0.5)", "conduction_bottom_at": "zone-boundary point k = (0.5, 0, 0)", "least_direct_gap_eV": 4.33, "least_direct_gap_at": "zone-boundary point k = (0.5, 0, −0.5)", "band_gap_with_spin_orbit_eV": 4.29, "gap_type_with_spin_orbit": "indirect, but nearly direct", "least_direct_gap_with_spin_orbit_eV": 4.32}, "structure": {"cell": {"a": 7.294, "b": 13.856, "c": 7.17, "beta": 116.47}, "sites": [["La", "2a", 0.0759, 0.0057, 0.3894], ["V", "2a", 0.4189, 0.6667, 0.1998], ["H", "2a", 0.2842, 0.287, 0.4661], ["H", "2a", 0.1789, 0.227, 0.2561], ["I", "2a", 0.1503, 0.1449, 0.8948], ["I", "2a", 0.2553, 0.747, 0.6775], ["I", "2a", 0.2539, 0.4394, 0.1655], ["I", "2a", 0.4751, 0.9115, 0.1947], ["O", "2a", 0.0394, 0.398, 0.9328], ["O", "2a", 0.0453, 0.6623, 0.5593], ["O", "2a", 0.1068, 0.8527, 0.5598], ["O", "2a", 0.0823, 0.0283, 0.7697], ["O", "2a", 0.2505, 0.2874, 0.3174], ["O", "2a", 0.2469, 0.7533, 0.9284], ["O", "2a", 0.2614, 0.5579, 0.0399], ["O", "2a", 0.1454, 0.1147, 0.138], ["O", "2a", 0.2647, 0.6985, 0.2989], ["O", "2a", 0.2838, 0.4721, 0.6724], ["O", "2a", 0.3913, 0.9253, 0.3961], ["O", "2a", 0.3931, 0.1062, 0.6143], ["O", "2a", 0.4133, 0.2886, 0.7315], ["O", "2a", 0.4282, 0.1381, 0.0021], ["O", "2a", 0.4592, 0.3847, 0.1257]], "relaxed_in": "r²SCAN", "starting_structure": "a measured one from the Crystallography Open Database"}, "ground_state": {"method": "r²SCAN", "program": "dft", "energy_above_hull_meV_per_atom": 11, "band_gap_eV": 3.11, "band_gap_with_spin_orbit_eV": 3.1, "magnetic_order": "none"}, "notes_on_the_results": {"notes": ["The remaining notes are on the crystal's structure and ground state.", "The crystal's relaxation moved far from the starting structure.", "The crystal lies 11 meV per atom above another structure of this formula, one from the Materials Project in space group P2_1 too but with its atoms arranged differently."], "on_the_method": {"known_error": "In our tests on 35 oxides of early transition metals to which it gave over 4 eV, HSE06's gap was always wider than the measured one, mostly an edge of absorption, by 1.0 eV on average."}}, "run_times": {"this_property": ["HSE06 single point with band energies, 2 runs (46 atoms, 10 k-points): 52 s (bands at 2 k-points) and 62 s (bands at 6 k-points) on 32 vCPUs (Intel Xeon).", "HSE06+SOC single point with band energies (46 atoms, 10 k-points, bands at 2 k-points): 14 min on 32 vCPUs (Intel Xeon).", "Together these used 8.3 vCPU-hours."]}}